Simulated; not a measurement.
{"formula": "Sc2RuAl4Ge2", "space_group": "I4/mmm", "property": "electric field gradients and quadrupole couplings", "method": {"name": "r²SCAN", "program": "dft", "known_error": "In our tests on 74 crystals, 83 quadrupole couplings of various elements lay typically 10% from the measured ones, and within 25% four times in five, though small ones can be far off."}, "notes": ["The gradients are for atoms at rest. Vzz is the tensor's principal value of largest size. A coupling is the size of eQVzz/h, for the isotope's tabulated quadrupole moment Q (Stone, IAEA, INDC(NDS)-0833, 2021)."], "caution": "Some of these results are doubtful; see the notes after them.", "values": {"sites": {"Sc": {"Vzz_1e21_V_per_m2": -1.28, "asymmetry": 0.0, "isotope": "45Sc", "quadrupole_coupling_size_MHz": 6.81, "highest_NQR_line_MHz": 1.46}, "Ru": {"Vzz_1e21_V_per_m2": 1.18, "asymmetry": 0.0, "isotope": "101Ru", "quadrupole_coupling_size_MHz": 13.2, "highest_NQR_line_MHz": 3.95}, "Al": {"Vzz_1e21_V_per_m2": 3.77, "asymmetry": 1.0, "isotope": "27Al", "quadrupole_coupling_size_MHz": 13.4, "highest_NQR_line_MHz": 3.54}, "Ge": {"Vzz_1e21_V_per_m2": -1.22, "asymmetry": 0.0, "isotope": "73Ge", "quadrupole_coupling_size_MHz": 5.78, "highest_NQR_line_MHz": 0.964}}}, "structure": {"cell": {"a": 4.09, "c": 19.064}, "sites": [["Sc", "4e", 0, 0, 0.184], ["Ru", "2a", 0, 0, 0], ["Al", "8g", 0, 0.5, 0.0714], ["Ge", "4e", 0, 0, 0.3289]], "relaxed_in": "r²SCAN", "starting_structure": "a guess, made by putting other elements into a structure that a learned potential had relaxed, and scaling its cell"}, "ground_state": {"method": "r²SCAN", "program": "dft", "energy_above_hull_meV_per_atom": 18, "magnetic_order": "none"}, "notes_on_the_results": {"notes": ["By Löwdin's projections, Al's p orbital along the axis of Vzz holds 0.56 electrons, and the two across it 0.76 each on average. These counts move charge from anions to cations, so they compare only between sites with like neighbours, and to about 0.03 electron. In our tests an imbalance of under 0.2 electron followed the gradient poorly.", "At Sc, Ru and Ge, a coarser mesh of k-points may change the gradient by up to a quarter, or by 0.04 × 10²¹ V/m² where it is small.", "Where the asymmetry is near 1, Vzz's sign and axis say little."]}, "run_times": {"this_property": ["r²SCAN single point with electric field gradients (9 atoms, 2,352 k-points): 8 s on 16 vCPUs (AMD EPYC).", "r²SCAN single point with electric field gradients (9 atoms, 1,152 k-points): 19 s on 4 vCPUs (AMD EPYC).", "r²SCAN single point (9 atoms, 576 k-points): 22 s on 4 vCPUs (AMD EPYC).", "Together these used 4.9 vCPU-minutes."]}}